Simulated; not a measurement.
{"material": "amorphous SiO₂/largely crystalline HfO₂ with an oxide layer of 75% Sn and 25% Nd", "family": "dipole layers between amorphous silica and largely crystalline hafnia", "design": {"dopant": "Sn", "codopant": "Nd", "share": 25}, "added_cations_1e14_per_cm2": {"Nd": 1.81, "Sn": 5.44}, "method": "Learned potentials made this structure. NEP89 quenched the two films, and PET-MAD relaxed them, and then, with every mass set to 25 u, melted the middle of the stack at 5000 K, held it at 3200 K for 4.5 ps, cooled it to 1400 K in 9 ps and then to 100 K, and relaxed it. r²SCAN in our DFT code at 500 eV (PAW, Γ point, dipole correction) then relaxed it for up to 12 steps, towards 0.12 eV/Å. Atoms tagged 0 stayed where the potentials put them, and those tagged 2 moved as one body. The undoped stacks' and crystalline oxides' values were calculated beforehand in our DFT code, with the same PAW files. A threshold shift is the vacuum step of a blank, which is the same stack with a layer of HfO₂, less this stack's. The learned potential is poor for open 4f shells, so it melted La in place of Nd, and only the DFT relaxation tells the two apart. There Nd is trivalent, with its 4f electrons held in the core, so their levels are left out of the gap.", "check_against_measurements": "This method missed its check: for six elements, differences between mean shifts were 0.32 V off, where 0.25 was allowed and predicting no change gives 0.44. That supports a large change's direction, and not its size. The other quantities are unchecked. No measured shift was compared for Nd. No measured shift was compared for Sn.", "limits": "There is no silicon channel, gate metal or fixed charge, and the layer was put at the interface by hand. The potentials have no explicit long-range electrostatics. PET-MAD's energies favour large dipoles more than r²SCAN's do, so it probably exaggerates differences between layers. The slab's free faces can set its gap. The melt's height is fixed by an assumed volume for each oxide, which the added thickness mostly repeats.", "note": "This is one small glass. Its step scatters from glass to glass by 0.6 to 1.2 V, depending on the layer, so only the mean of many is a prediction. A state's shares are as our DFT code divides it among the atoms, and another division would give other shares.", "caution": "Some of these results are doubtful; see the notes after them.", "zero_of_the_shifts": "The blank only adds HfO₂ to HfO₂, which should shift nothing, yet its vacuum step lies 0.26 ± 0.05 V from that of the stack with no layer, for an unknown cause. So the zero of these shifts is unsure by about that much, and those from the blank were mostly more negative than the measured ones. This layer's mean shift is negative from the blank and positive from the stack with no layer, so the calculation doesn't show which way it moves a threshold.", "threshold_shift_of_all_cells_V": {"mean": -0.174, "standard_error": 0.07, "cells": 122, "mean_from_the_stack_with_no_layer": 0.072}, "r2SCAN": {"vacuum_step_hafnia_less_silica_eV": -1.044, "slab_gap_eV": 2.965, "highest_filled_state_shares": {"Si": 0.0, "O": 0.95, "Hf": 0.04, "Sn": 0.0, "Nd": 0.0}, "lowest_empty_state_shares": {"Si": 0.06, "O": 0.59, "Hf": 0.02, "Sn": 0.33, "Nd": 0.01}, "threshold_shift_V": -0.36, "largest_force_left_eV_per_angstrom": 0.135, "dopants": {"Nd": {"effective_coordination_number": 5.0, "oxygen_bond_angstrom": 2.297, "share_of_its_oxygens_on_Si": 0.55, "share_of_its_oxygens_on_Hf": 0.36}, "Sn": {"effective_coordination_number": 5.07, "oxygen_bond_angstrom": 2.044, "share_of_its_oxygens_on_Si": 0.38, "share_of_its_oxygens_on_Hf": 0.46}}, "Si_O_Si_bridges": 42, "oxygens_on_one_Si": 12, "O_O_bonds": 0}, "structure_from_the_learned_potentials": {"cell_angstrom": [10.5, 10.5, 29.0], "elements": "Si O Si O O Si Si O Si O O O O Si O Si O O O O Si O Si O O Si Si Si O O O O Si O O Si O O O Si O O O Si O Si O O O O O O O Si Si O O O O O O O Si Si Si O Si O O Si O O O Hf O O O Hf Hf O Hf O O O O O O O O O O Hf O O O Hf O O O Hf O O O O O Hf O O O Hf O Hf O Hf Hf O Hf O O O O O Hf Hf O Hf Hf O O O Hf O Hf Hf O O Hf O O O Hf O Hf Hf Sn O Sn Sn O Sn O O Nd O O O O O Sn O Sn O O O O O Nd", "tags": "00001100011011111111101000011110101011010100110101001100111000000000110012211121221212212221111111212211222122122122121112221111221221122122211111111111111111111111111", "positions_angstrom": [[4.75, 7.036, 8.542], [2.42, 5.132, 5.796], [0.911, 1.338, 6.061], [9.968, 1.146, 5.292], [7.822, 1.168, 12.623], [7.257, 5.53, 9.227], [4.015, 5.354, 6.173], [6.361, 6.863, 8.752], [9.177, 10.267, 5.725], [10.126, 8.37, 9.523], [7.201, 2.799, 14.566], [8.077, 5.046, 7.894], [0.145, 1.732, 12.165], [4.456, 0.399, 11.045], [6.248, 4.412, 9.745], [9.843, 9.688, 10.385], [2.92, 4.855, 10.111], [9.421, 4.154, 20.046], [4.568, 0.84, 9.45], [2.203, 8.586, 9.352], [1.574, 4.67, 9.312], [4.184, 5.686, 7.782], [2.992, 8.226, 10.722], [8.884, 2.545, 8.006], [4.571, 6.675, 5.385], [6.017, 2.934, 6.148], [1.333, 4.062, 6.389], [7.874, 1.336, 14.296], [2.108, 7.434, 11.855], [9.39, 6.719, 12.702], [3.462, 9.658, 11.284], [9.097, 10.41, 7.365], [0.512, 3.305, 11.791], [2.568, 8.235, 5.404], [4.063, 1.763, 11.854], [8.727, 3.839, 7.033], [8.381, 9.646, 11.074], [7.064, 1.134, 9.764], [7.56, 3.459, 5.944], [6.422, 4.135, 14.084], [10.188, 4.301, 6.396], [3.714, 4.971, 16.128], [1.618, 2.688, 5.555], [0.97, 7.788, 8.757], [0.977, 6.179, 8.991], [7.33, 0.39, 11.254], [4.386, 8.223, 7.481], [9.721, 4.178, 12.266], [6.209, 0.022, 7.4], [9.865, 0.664, 9.737], [0.701, 8.116, 7.223], [10.209, 9.089, 5.204], [1.967, 3.588, 12.472], [0.752, 0.315, 12.694], [6.171, 10.5, 5.77], [0.667, 1.459, 7.66], [8.278, 5.793, 10.509], [1.192, 3.368, 17.846], [4.208, 7.311, 10.085], [5.818, 1.536, 5.309], [7.659, 10.104, 5.195], [1.819, 3.884, 7.911], [4.148, 8.184, 5.859], [5.887, 1.155, 8.51], [1.2, 8.951, 5.918], [4.926, 4.071, 5.756], [9.696, 1.158, 8.251], [5.078, 9.391, 5.269], [0.599, 3.684, 10.2], [8.647, 5.387, 12.053], [1.77, 10.483, 5.93], [5.759, 2.565, 7.719], [4.172, 0.813, 19.668], [4.314, 2.536, 23.381], [0.314, 9.54, 21.793], [6.689, 4.297, 20.2], [9.396, 1.404, 14.997], [5.285, 9.613, 19.654], [6.98, 7.786, 22.278], [0.628, 9.771, 11.4], [4.317, 6.035, 23.38], [3.171, 0.787, 23.803], [9.43, 0.855, 19.934], [5.613, 7.785, 23.751], [6.894, 5.863, 18.237], [0.316, 6.038, 21.792], [5.565, 9.539, 21.794], [0.948, 7.395, 14.97], [0.361, 4.286, 23.748], [8.09, 2.536, 21.989], [8.093, 6.037, 21.988], [2.99, 4.442, 17.867], [6.737, 7.933, 19.89], [1.166, 0.897, 16.893], [4.232, 4.446, 19.567], [5.432, 6.135, 19.694], [1.492, 4.314, 20.152], [1.424, 0.806, 19.954], [8.421, 4.287, 23.8], [0.154, 5.867, 19.684], [5.562, 2.538, 21.794], [3.173, 7.788, 23.802], [9.466, 5.516, 17.983], [1.435, 7.688, 20.196], [0.311, 2.536, 21.79], [9.566, 2.536, 23.377], [3.17, 4.287, 23.805], [4.486, 8.133, 15.236], [5.612, 4.286, 23.75], [9.569, 9.536, 23.381], [6.705, 0.768, 20.191], [9.565, 6.036, 23.378], [0.364, 0.788, 23.75], [8.015, 4.173, 18.613], [1.729, 4.287, 22.277], [2.843, 9.538, 21.99], [3.031, 0.737, 17.703], [5.565, 6.036, 21.793], [4.182, 7.837, 20.108], [6.498, 7.915, 16.776], [6.436, 5.244, 15.248], [8.423, 0.789, 23.805], [4.316, 9.537, 23.379], [6.979, 0.787, 22.279], [9.493, 7.656, 19.584], [0.018, 9.569, 19.648], [0.32, 2.653, 16.1], [4.188, 6.468, 18.021], [2.84, 2.538, 21.992], [2.843, 6.036, 21.991], [5.182, 2.591, 19.63], [5.613, 0.788, 23.752], [1.729, 0.786, 22.276], [2.73, 7.819, 18.652], [3.884, 9.358, 18.063], [8.091, 9.537, 21.997], [1.731, 7.787, 22.276], [3.811, 2.583, 17.973], [8.422, 7.784, 23.804], [0.363, 7.788, 23.749], [6.978, 4.287, 22.276], [6.343, 10.213, 17.934], [7.919, 0.91, 18.574], [0.264, 2.532, 19.605], [0.041, 6.146, 16.33], [7.224, 4.854, 12.777], [0.544, 7.728, 13.061], [5.102, 6.448, 16.101], [10.499, 9.644, 13.65], [5.572, 9.654, 16.07], [9.249, 7.631, 16.498], [4.889, 3.688, 13.571], [10.376, 9.657, 16.048], [1.488, 6.18, 17.907], [6.69, 2.6, 18.26], [2.092, 2.792, 15.235], [1.226, 9.117, 18.066], [7.105, 0.111, 15.065], [3.104, 2.381, 13.64], [10.268, 4.456, 15.467], [8.01, 7.687, 18.147], [5.862, 10.312, 11.594], [4.114, 0.524, 16.046], [2.133, 0.594, 13.442], [8.973, 9.697, 18.085], [9.261, 2.477, 17.914], [4.627, 4.132, 11.137]]}, "structure_after_r2SCAN": {"cell_angstrom": [10.5, 10.5, 29.0], "elements": "Si O Si O O Si Si O Si O O O O Si O Si O O O O Si O Si O O Si Si Si O O O O Si O O Si O O O Si O O O Si O Si O O O O O O O Si Si O O O O O O O Si Si Si O Si O O Si O O O Hf O O O Hf Hf O Hf O O O O O O O O O O Hf O O O Hf O O O Hf O O O O O Hf O O O Hf O Hf O Hf Hf O Hf O O O O O Hf Hf O Hf Hf O O O Hf O Hf Hf O O Hf O O O Hf O Hf Hf Sn O Sn Sn O Sn O O Nd O O O O O Sn O Sn O O O O O Nd", "tags": "00001100011011111111101000011110101011010100110101001100111000000000110012211121221212212221111111212211222122122122121112221111221221122122211111111111111111111111111", "positions_angstrom": [[4.75, 7.036, 8.542], [2.42, 5.132, 5.796], [0.911, 1.338, 6.061], [9.968, 1.146, 5.292], [7.73, 1.503, 12.369], [7.271, 5.55, 9.227], [4.015, 5.354, 6.173], [6.361, 6.863, 8.752], [9.177, 10.267, 5.725], [10.118, 8.36, 9.53], [7.117, 3.188, 14.388], [8.077, 5.046, 7.894], [0.0, 1.853, 11.981], [4.469, 0.376, 11.074], [6.295, 4.44, 9.815], [9.82, 9.693, 10.347], [2.937, 4.897, 10.103], [9.101, 4.769, 19.583], [4.581, 0.944, 9.508], [2.194, 8.618, 9.325], [1.601, 4.705, 9.297], [4.184, 5.686, 7.782], [2.997, 8.231, 10.683], [8.884, 2.545, 8.006], [4.571, 6.675, 5.385], [6.017, 2.934, 6.148], [1.333, 4.062, 6.389], [7.76, 1.744, 14.012], [2.069, 7.477, 11.787], [9.413, 6.921, 12.587], [3.472, 9.652, 11.265], [9.097, 10.41, 7.365], [0.487, 3.41, 11.738], [2.568, 8.235, 5.404], [4.053, 1.673, 11.954], [8.727, 3.839, 7.033], [8.382, 9.711, 11.077], [7.089, 1.133, 9.676], [7.56, 3.459, 5.944], [6.312, 4.506, 13.855], [10.188, 4.301, 6.396], [3.341, 5.665, 15.496], [1.618, 2.688, 5.555], [0.97, 7.788, 8.757], [0.99, 6.193, 8.965], [7.333, 0.463, 11.172], [4.386, 8.223, 7.481], [9.749, 4.348, 12.23], [6.209, 0.022, 7.4], [9.868, 0.664, 9.724], [0.701, 8.116, 7.223], [10.209, 9.089, 5.204], [1.944, 3.516, 12.457], [0.553, 0.478, 12.588], [6.171, 10.5, 5.77], [0.667, 1.459, 7.66], [8.367, 5.9, 10.402], [1.071, 3.836, 17.468], [4.211, 7.342, 10.059], [5.818, 1.536, 5.309], [7.659, 10.104, 5.195], [1.819, 3.884, 7.911], [4.148, 8.184, 5.859], [5.887, 1.155, 8.51], [1.2, 8.951, 5.918], [4.926, 4.071, 5.756], [9.696, 1.158, 8.251], [5.078, 9.391, 5.269], [0.587, 3.762, 10.157], [8.696, 5.573, 11.963], [1.77, 10.483, 5.93], [5.759, 2.565, 7.719], [3.805, 1.529, 18.998], [3.976, 3.19, 22.853], [-0.025, 10.194, 21.264], [6.344, 4.928, 19.67], [9.279, 1.802, 14.682], [4.909, 10.317, 19.098], [6.642, 8.44, 21.75], [0.647, 9.817, 11.346], [3.978, 6.689, 22.852], [2.832, 1.441, 23.274], [9.086, 1.473, 19.385], [5.275, 8.438, 23.222], [6.7, 6.523, 17.819], [-0.022, 6.692, 21.264], [5.226, 10.192, 21.266], [0.871, 7.946, 14.754], [0.023, 4.94, 23.219], [7.752, 3.19, 21.461], [7.754, 6.69, 21.459], [2.761, 5.082, 17.275], [6.397, 8.636, 19.343], [0.778, 1.366, 16.699], [3.913, 5.126, 19.014], [5.137, 6.803, 19.156], [1.16, 4.952, 19.666], [1.077, 1.407, 19.549], [8.082, 4.94, 23.272], [-0.108, 6.508, 19.194], [5.223, 3.191, 21.266], [2.834, 8.441, 23.274], [9.276, 6.025, 17.488], [1.171, 8.312, 19.664], [-0.028, 3.189, 21.261], [9.227, 3.189, 22.849], [2.831, 4.941, 23.277], [4.3, 8.724, 14.586], [5.273, 4.939, 23.222], [9.23, 10.189, 22.852], [6.352, 1.421, 19.636], [9.227, 6.689, 22.849], [0.026, 1.441, 23.221], [7.76, 4.804, 18.138], [1.391, 4.94, 21.748], [2.504, 10.191, 21.462], [2.789, 1.595, 16.982], [5.226, 6.69, 21.265], [3.861, 8.546, 19.482], [6.18, 8.48, 16.293], [6.165, 5.647, 14.995], [8.084, 1.442, 23.276], [3.978, 10.19, 22.851], [6.641, 1.44, 21.751], [9.172, 8.263, 19.086], [-0.289, 10.195, 19.139], [0.056, 3.12, 15.796], [3.945, 7.099, 17.432], [2.501, 3.191, 21.463], [2.505, 6.689, 21.462], [4.918, 3.278, 19.081], [5.274, 1.442, 23.223], [1.39, 1.44, 21.747], [2.424, 8.467, 18.043], [3.491, 10.099, 17.337], [7.753, 10.191, 21.468], [1.392, 8.44, 21.748], [3.777, 3.323, 17.305], [8.084, 8.437, 23.276], [0.025, 8.442, 23.22], [6.64, 4.94, 21.748], [5.979, 10.872, 17.388], [7.605, 1.538, 18.03], [-0.02, 3.138, 19.142], [-0.202, 6.681, 15.892], [7.269, 5.176, 12.68], [0.486, 8.052, 12.832], [4.818, 7.034, 15.51], [10.086, 9.9, 13.386], [5.318, 10.186, 15.557], [8.934, 8.124, 16.006], [4.871, 3.945, 13.275], [10.087, 10.132, 15.671], [1.259, 6.736, 17.443], [6.461, 3.247, 17.744], [2.061, 2.939, 15.264], [0.794, 9.539, 17.551], [6.992, 0.516, 14.74], [3.088, 2.333, 13.685], [10.297, 4.938, 15.065], [7.708, 8.332, 17.652], [5.903, 10.321, 11.558], [4.002, 1.237, 15.246], [1.853, 0.688, 13.472], [8.613, 10.282, 17.564], [9.031, 3.108, 17.384], [4.57, 3.829, 10.959]]}, "notes_on_the_results": {"known_limit": "Where our DFT code holds a lanthanide's 4f shell in the core, it uses pslibrary's PAW files with an added f projector. That projector was set by agreement with VASP, so a repeat in VASP isn't wholly independent. "}, "run_times": ["melt and quench of 2 cells with the learned potential PET-MAD, 64 runs (167 atoms): 2,183 to 5,127 s each on 4 vCPUs (AMD EPYC, Intel Xeon).", "r²SCAN relaxation in our DFT code, 128 runs (167 atoms): 126 to 1,354 s each on 16 vCPUs (AMD EPYC, Intel Xeon).", "HSE06 single point in our DFT code, 3 runs (167 atoms): 932 to 1,155 s each on 16 vCPUs (Intel Xeon)."]}